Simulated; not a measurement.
{"formula": "K2Ti(O2)F4·H2O", "space_group": "P2_1/c", "property": "relaxed structure and formation energy", "method": {"name": "r²SCAN", "program": "dft", "known_error": "On oxides and halides in our tests, it missed measured formation enthalpies by 0.07 eV per atom and volumes by 1% on average. Its competing phases and elements may have used any of our builds. Put on one zero, their energies agreed within 0.13 meV per atom in nine of ten, but about one magnetic run in fifty ended in another state."}, "notes": ["The hull is built from a list of measured and predicted phases of these elements, in the same method. Most of those were relaxed by a learned potential and then loosely by DFT, which in a few left the potential's cell as it was.", "In our tests the cohesive energies of 22 transition metals missed by 0.4 eV per atom on average, and a compound carries its elements' errors in proportion.", "A label such as K1 counts that element's sites, in the structure's order.", "Our list of phases has no other structure of this formula, so none was compared.", "In a wide-gap oxide of Ti, V, Nb, Ta, Mo or W, the gap in r²SCAN is typically 0 to 15% below the measured edge of absorption, by our tests."], "values": {"formation_energy_eV_per_atom": -2.457, "energy_above_hull_meV_per_atom": 66, "cohesive_energy_eV_per_atom": 4.38, "band_gap_eV": 3.04, "gap_is_direct": false, "least_direct_gap_eV": 3.05, "density_g_per_cm3": 2.68, "volume_Å3_per_atom": 13.03, "magnetic_order": "none", "dimensions_of_bonding": 3, "is_polar": false, "nearest_neighbours_Å": {"O–H": 0.97, "O–O": 1.46, "H–F": 1.79, "Ti–O": 1.87, "Ti–F": 1.89, "K–F": 2.64}, "neighbours": {"K1": "4 F at 2.68 to 2.89 Å and 6 O at 2.72 to 3.09 Å [1 more O at 3.57 Å]", "K2": "5 F at 2.64 to 2.79 Å and 4 O at 2.84 to 3.28 Å [1 more O at 3.75 Å]", "Ti": "2 O at 1.87 and 1.88 Å and 5 F at 1.89 to 2.14 Å [distorted TiO₂F₅ pentagonal bipyramid]", "O1": "2 H at 0.97 Å (106° apart) and 4 K at 2.72 to 3.28 Å", "O2 and O3": "1 O at 1.46 Å, 1 Ti at 1.87 to 1.88 Å (O–O–Ti 67°) and 3 K at 2.78 to 3.09 Å", "H1 and H2": "1 O at 0.97 Å, facing 1 F at 1.79 to 1.83 Å (O–H···F 157 to 160°)", "F1": "1 H at 1.79 Å (bonded to another atom), 1 Ti at 1.91 Å and 2 K at 2.69 and 2.85 Å", "F2 and F4": "1 Ti at 1.89 to 1.94 Å and 3 K at 2.66 to 2.89 Å", "F3": "1 H at 1.83 Å (bonded to another atom), 2 Ti at 2.04 and 2.14 Å (Ti–F–Ti 110°) and 1 K at 2.64 Å"}, "shortest_distances_of_other_pairs_Å": {"Ti–Ti": 3.43, "K–Ti": 3.49, "K–K": 3.65}, "lowest_mixture_of_other_formulas": [{"formula": "K2TiOF4", "space_group": "Pbcn", "share_of_atoms": 0.667, "formation_energy_eV_per_atom": -3.39, "structure_is_from": "the Materials Project"}, {"formula": "H2O", "space_group": "Cmc2_1", "share_of_atoms": 0.25, "formation_energy_eV_per_atom": -1.045, "structure_is_from": "the Materials Project"}, {"formula": "O2", "space_group": "C2/m", "share_of_atoms": 0.083, "formation_energy_eV_per_atom": -0.028, "structure_is_from": "the Materials Project"}], "energy_above_that_mixture_meV_per_atom": 66}, "measured": ["Measured at an unlisted temperature: a = 6.043 Å, b = 14.246 Å, c = 8.498 Å and β = 119.66° (Zeitschrift für Naturforschung B 38, 849, 1983; COD 7222496). The relaxed volume is 1.6% smaller. In the measured cell, the relaxed fractional coordinates put every atom but H within 0.08 Å of its measured place, and every H within 0.31 Å. A measured place of H is often rough, above all where it was found with X-rays, which hardly see H and put it too near the atom that it is bonded to.", "Measured: volume 13.24 Å³/atom (diffraction)."], "structure": {"cell": {"a": 5.976, "b": 14.224, "c": 8.445, "beta": 119.38}, "sites": [["K", "4e", 0.1932, 0.2124, 0.2887], ["K", "4e", 0.2367, 0.589, 0.7948], ["Ti", "4e", 0.4345, 0.598, 0.3664], ["O", "4e", 0.1634, 0.1318, 0.5924], ["O", "4e", 0.3319, 0.7181, 0.265], ["O", "4e", 0.3369, 0.7089, 0.4383], ["H", "4e", 0.0553, 0.0931, 0.4876], ["H", "4e", 0.2671, 0.0882, 0.6893], ["F", "4e", 0.0944, 0.5474, 0.2383], ["F", "4e", 0.2116, 0.1251, -0.0007], ["F", "4e", 0.4586, 0.5473, 0.5996], ["F", "4e", 0.4734, 0.5731, 0.1553]], "relaxed_in": "r²SCAN", "before_relaxation": {"source": "a measured one from the Crystallography Open Database", "space_group": "P2_1/c", "cell": {"a": 6.043, "b": 14.246, "c": 8.498, "beta": 119.66}, "sites": [["K", "4e", 0.1963, 0.2116, 0.2883], ["K", "4e", 0.2345, 0.5853, 0.7884], ["Ti", "4e", 0.4324, 0.5978, 0.3681], ["O", "4e", 0.1573, 0.1333, 0.5915], ["O", "4e", 0.3307, 0.7174, 0.2689], ["O", "4e", 0.3367, 0.7063, 0.4429], ["H", "4e", 0.071, 0.099, 0.501], ["H", "4e", 0.227, 0.103, 0.666], ["F", "4e", 0.0968, 0.5481, 0.2416], ["F", "4e", 0.2169, 0.1256, 0.0004], ["F", "4e", 0.4601, 0.5464, 0.5997], ["F", "4e", 0.4645, 0.575, 0.1548]]}}, "notes_on_the_results": {"notes": ["DFT reaches this structure both by itself and after a learned potential has taken the relaxation's first steps. No distortion of lower symmetry was looked for, except any that an order of spins or orbitals brings, so the crystal may be unstable against one.", "Through its 2 O and 5 F, Ti shares an edge with 1 Ti. That count leaves out K.", "The formation energy is relative to bcc K, ω-Ti (lower in r²SCAN than its usual form), O₂ molecules, H₂ molecules and F₂ molecules.", "The relaxed crystal is itself among the listed phases, one from the Materials Project, and the Materials Project or the COD lists a sample in its space group.", "No moments survive from a start with parallel spins.", "The band gap is indirect, from Γ to a point near k = (0.28, 0, −0.33). The least direct gap lies at Γ. Here k is in the reciprocal axes of the conventional cell."]}, "run_times": {"relaxation_and_ground_state": ["The learned potential PET-MAD, first guess at the structure, which DFT may not use (48 atoms): 15 s on 4 vCPUs (Intel Xeon).", "r²SCAN single point, 3 runs (48 atoms): from 16 s (18 k-points, spin-polarised) to 19 s (72 k-points) on 16 vCPUs (AMD EPYC), summing to 54 s.", "r²SCAN relaxation, 2 runs (48 atoms): 17 s (18 k-points, 8 steps) and 18 s (12 k-points, 7 steps) on 16 vCPUs (AMD EPYC).", "r²SCAN single point with band energies, 2 runs (48 atoms, 18 k-points): 19 s (bands at 31 k-points) and 25 s (bands at 49 k-points) on 16 vCPUs (AMD EPYC).", "Together these used 36 vCPU-minutes."]}}